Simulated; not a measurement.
{"series": "The intrinsic stacking fault on (1 1 1) in zinc-blende GaP, by biaxial strain", "what_changes": "the biaxial strain", "about": "These values are gathered from the members' own records, and the series may have further members that aren't given here. A pair of members is compared in the methods that have both. The methods disagree on it if two put it in opposite orders, each by more than any stated margin, and it's otherwise too close to tell if one is within that margin. Signs are counted likewise. A percentage is null where the mean size is within the margin. Agreement between methods doesn't show that they're right.", "quantities": [{"quantity": "the fault's energy, in mJ/m²", "methods_and_checks": [{"for": ["−2% of biaxial strain", "+2% of biaxial strain"], "about": "r²SCAN relaxed a member in our DFT code, with plane waves and PAW, and any other functional is a single point on that structure, scaled to its own volume but for HSE06 and TASK. The strain lies in the fault's plane, and the crystal is free along the normal. Against measured intrinsic, I2 and single Shockley faults in 20 semiconductors, the median error was 10% (6 mJ/m²) in r²SCAN, 11% in HSE06, 18% in PBEsol and 29% in LDA. r²SCAN missed by a factor of 1.7 to 4.6 in ZnO, where it was low, and in GaN, InN, BeO, ZnS and ZnSe, where it was high. Other stackings' energies weren't checked. The effect of strain or of carriers hasn't been checked against measurements."}, {"for": ["none"], "about": "r²SCAN relaxed a member in our DFT code, with plane waves and PAW, and any other functional is a single point on that structure, scaled to its own volume but for HSE06 and TASK. Against measured intrinsic, I2 and single Shockley faults in 20 semiconductors, the median error was 10% (6 mJ/m²) in r²SCAN, 11% in HSE06, 18% in PBEsol and 29% in LDA. r²SCAN missed by a factor of 1.7 to 4.6 in ZnO, where it was low, and in GaN, InN, BeO, ZnS and ZnSe, where it was high. Other stackings' energies weren't checked."}], "members": [{"member": "−2% of biaxial strain", "r2SCAN": 30.4, "HSE06": 24.8, "PBEsol": 22.2, "LDA": 22.9, "r2SCAN in VASP": 30.3}, {"member": "none", "r2SCAN": 47.0, "HSE06": 39.1, "PBEsol": 38.5, "LDA": 41.2}, {"member": "+2% of biaxial strain", "r2SCAN": 63.2, "HSE06": 53.1, "PBEsol": 54.5, "LDA": 59.2}], "agreement": {"margin": 2.0, "all methods": {"on_each_member's_sign": {"agree": 3, "disagree": 0}, "on_each_pair's_order": {"agree": 3, "disagree": 0}}, "HSE06 against r2SCAN": {"on_each_member's_sign": {"agree": 3, "disagree": 0}, "on_each_pair's_order": {"agree": 3, "disagree": 0}, "mean_difference": -7.87, "mean_absolute_difference_as_percent_of_the_mean_size": 16.8, "mean_absolute_difference_in_changes_between_members_as_percent_of_their_mean_size": 13.7}, "PBEsol against r2SCAN": {"on_each_member's_sign": {"agree": 3, "disagree": 0}, "on_each_pair's_order": {"agree": 3, "disagree": 0}, "mean_difference": -8.47, "mean_absolute_difference_as_percent_of_the_mean_size": 18.1, "mean_absolute_difference_in_changes_between_members_as_percent_of_their_mean_size": 1.5}, "LDA against r2SCAN": {"on_each_member's_sign": {"agree": 3, "disagree": 0}, "on_each_pair's_order": {"agree": 3, "disagree": 0}, "mean_difference": -5.77, "mean_absolute_difference_as_percent_of_the_mean_size": 12.3, "mean_absolute_difference_in_changes_between_members_as_percent_of_their_mean_size": 10.7}}}, {"quantity": "the narrowing of the gap in the repeated cell, in eV", "methods_and_checks": [{"for": ["−2% of biaxial strain", "+2% of biaxial strain"], "about": "Repeating the fault confines an edge that it doesn't bind, which lessens a narrowing or makes it negative. A lone fault has no such part. r²SCAN relaxed a member in our DFT code, with plane waves and PAW, and any other functional is a single point on that structure, scaled to its own volume but for HSE06 and TASK. Against 12 measured falls of an exciton's energy at stacking faults, HSE06's narrowing had a median error of 23% (0.03 eV). It was within 15% for six of seven faults in 4H-SiC and 78% too large for the (4,1) fault, and 31 to 52% too small in GaN, ZnO and GaAs. Other boundaries' levels weren't checked. Cells half as long again moved five narrowings by 0.02 eV (14%) on average, and more than doubled 3C-SiC's, which is polar. The effect of strain or of carriers hasn't been checked against measurements."}, {"for": ["none"], "about": "Repeating the fault confines an edge that it doesn't bind, which lessens a narrowing or makes it negative. A lone fault has no such part. r²SCAN relaxed a member in our DFT code, with plane waves and PAW, and any other functional is a single point on that structure, scaled to its own volume but for HSE06 and TASK. Against 12 measured falls of an exciton's energy at stacking faults, HSE06's narrowing had a median error of 23% (0.03 eV). It was within 15% for six of seven faults in 4H-SiC and 78% too large for the (4,1) fault, and 31 to 52% too small in GaN, ZnO and GaAs. Other boundaries' levels weren't checked. Cells half as long again moved five narrowings by 0.02 eV (14%) on average, and more than doubled 3C-SiC's, which is polar."}], "members": [{"member": "−2% of biaxial strain", "HSE06": 0.0, "r2SCAN": 0.006, "TASK": -0.005}, {"member": "none", "HSE06": 0.026, "r2SCAN": 0.039, "TASK": 0.029}, {"member": "+2% of biaxial strain", "HSE06": 0.128, "r2SCAN": 0.115, "TASK": 0.131}], "agreement": {"margin": 0.01, "all methods": {"on_each_member's_sign": {"agree": 2, "disagree": 0, "too_close_to_tell": 1}, "on_each_pair's_order": {"agree": 3, "disagree": 0}}, "r2SCAN against HSE06": {"on_each_member's_sign": {"agree": 2, "disagree": 0, "too_close_to_tell": 1}, "on_each_pair's_order": {"agree": 3, "disagree": 0}, "mean_difference": 0.002, "mean_absolute_difference_as_percent_of_the_mean_size": 20.8, "mean_absolute_difference_in_changes_between_members_as_percent_of_their_mean_size": 20.3}, "TASK against HSE06": {"on_each_member's_sign": {"agree": 2, "disagree": 0, "too_close_to_tell": 1}, "on_each_pair's_order": {"agree": 3, "disagree": 0}, "mean_difference": 0.000333, "mean_absolute_difference_as_percent_of_the_mean_size": 7.1, "mean_absolute_difference_in_changes_between_members_as_percent_of_their_mean_size": 6.3}}}]}